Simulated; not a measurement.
{"formula": "Cu2Pt3O8", "space_group": "C2/m", "property": "altermagnetism and spin splitting", "method": {"name": "r²SCAN+U (U = 3 eV on Cu)", "program": "dft", "known_error": "Its classing of a given order agreed with a second analysis for all 137 antiferromagnets in our tests, so it is as sure as the calculated order and structure."}, "notes": ["The values leave out spin–orbit coupling.", "The remaining notes are on the crystal's structure and ground state.", "In our tests on ten oxides and oxychlorides of divalent Cu, the gap in r²SCAN with a U missed measured ones by 0.4 eV on average, and was from 1.0 too narrow to 0.4 too wide.", "r²SCAN+U can choose the wrong magnetic order, or give one to a crystal that really has none.", "Where Cu is beyond divalent, the gap and the moments can be false: r²SCAN with a U gave both to LaCuO₃, whose films are paramagnetic metals (Wang et al., arXiv:2504.07369, 2025)."], "structure": {"cell": {"a": 9.49, "b": 5.966, "c": 5.328, "beta": 101.09}, "sites": [["Cu", "4i", 0.2921, 0, 0.9396], ["Pt", "2a", 0, 0, 0], ["Pt", "4h", 0, 0.2525, 0.5], ["O", "4i", 0.1067, 0, 0.3627], ["O", "4i", 0.3937, 0, 0.6272], ["O", "8j", 0.1239, 0.2289, 0.8563]], "relaxed_in": "r²SCAN+U (U = 3 eV on Cu)", "starting_structure": "a calculated one from the Alexandria database"}, "values": {"is_altermagnet": false, "largest_spin_moment_within_a_sphere_μB": 0.68}, "ground_state": {"method": "r²SCAN+U", "program": "dft", "energy_above_hull_meV_per_atom": 79, "magnetic_order": "antiferromagnetic"}, "notes_on_the_results": {"notes": ["In the calculated order, spins are opposed in all of the Cu–Cu pairs at 3.19 Å and in all at 3.87 Å. The real crystal's pattern can be another.", "It isn't an altermagnet, since an inversion takes one spin's atoms to the other's, which makes the two spins' bands the same at every k-point. None of the orders that were searched is one."]}}